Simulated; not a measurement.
{"material": "amorphous Zn₅₀Sn₂₉Ga₂₁ oxide", "family": "amorphous oxide semiconductors", "design": {"base": "Zn", "second": "Ga", "second_percent": 21, "third": "Sn", "third_percent": 29, "fourth": null, "fourth_percent": 0}, "nominal_atomic_percent": {"Ga": 8.77, "O": 58.25, "Sn": 12.11, "Zn": 20.88}, "method": "One cell of this glass, which learned potentials quenched from the melt and DFT then relaxed. One cell's values scatter about the glass's. Springs kept the hot anions from pairing. So fast a quench leaves more disorder than a real glass has, and the composition may really crystallise or unmix. VASP then calculated the cells in r²SCAN+rVV10 at one k-point, without spin. A cell counts as relaxed if no force is over 0.15 eV/Å. A learned potential proposes how the ions follow a strain or a field, and directions in which it slides are pinned. That can leave one cell's modulus a fifth too high. The moduli are Voigt's averages, an upper bound. Neighbours are counted within 1.32 times the cation's usual distance to its three nearest anions, and their means are over the cations. The mean bond length averages each kind of bond's median. The formation energy is from the elements' crystals and molecules, whose runs had their own cutoff and k-meshes, with no correction. The electrons' responses are plain r²SCAN's. ε∞ is from our DFT code, by perturbation theory on a 3×3×3 mesh, with the cells as VASP had relaxed them. The ions' part of κ is VASP's, with Born charges from a finite field at one k-point. The spectrum is VASP's, of independent electrons on a 3×3×3 mesh, with the empty bands raised by HSE06's shift. Tauc's line is fitted where α is 30,000 to 200,000 per cm, and no gap is given where it ends well below the cells' lowest transitions. The index is at 633 nm, from our DFT code's ε∞, with that spectrum's dispersion.", "check_against_measurements": {"summary": "Against measurements on dense films and bulk glasses of oxides and oxynitrides, this method's mean error, and its root-mean-square error in a change, were: density 1% low and 5% (45 cases); Young's modulus 18% low and 21% (29 cases); index 1% high and 3% (34 cases); dielectric constant κ 3% low and 37% (76 cases); Tauc gap 13% low and 23% (31 cases, and 1 with no value). Over amorphous materials of all sorts, they were 1% high and 2% for 50 bond lengths, and 1% high and 13% for 53 coordination numbers. No formation energy or thermal conductivity was compared. Those cases had ε∞ from VASP's finite field at one k-point, so the index and κ with our DFT code's ε∞ haven't been compared with measurements.", "properties": {"density": {"bar": "met", "least_change_taken_as_resolved": "12%"}, "Young's modulus": {"bar": "missed, with an error in a change of 21% (23% among films), against a bar of 11% and 64% for predicting no change", "least_change_taken_as_resolved": "26%"}, "refractive index": {"bar": "missed, with an error in a change of 4.1% among films, against a bar of 3.5% and 19% for predicting no change", "least_change_taken_as_resolved": "7%"}, "dielectric constant κ": {"bar": "missed, with an error in a change of 37% (45% among films), against a bar of 15% and 90% for predicting no change", "least_change_taken_as_resolved": "57%"}, "mean bond length": {"bar": "missed, with an error in a change of 2.7% among films, against a bar of 2% and 22% for predicting no change", "least_change_taken_as_resolved": "4%"}, "mean coordination number": {"bar": "missed, with an error in a change of 13% (15% among films), against a bar of 10% and 69% for predicting no change", "least_change_taken_as_resolved": "17%"}}}, "atoms_in_the_cell": {"Ga": 8, "O": 57, "Sn": 12, "Zn": 21}, "density_g_per_cm3": 5.717, "youngs_modulus_gpa": 102.179, "mean_coordination": 4.683, "mean_bond_length_angstrom": 1.989, "formation_energy_ev_per_atom": -1.705, "static_dielectric_constant": 12.516, "refractive_index": 2.052, "bulk_modulus_gpa": 101.533, "shear_modulus_gpa": 38.348, "electronic_dielectric_constant": 4.006, "hse06_gap_between_levels_at_gamma_ev": 2.5, "failures": [], "structure_from_the_learned_potential": {"cubic_cell_side_angstrom": 10.751, "positions_angstrom": {"Ga": [[0.521, 6.63, 8.305], [7.208, 9.74, 9.885], [7.74, 1.839, 0.639], [9.94, 0.561, 3.077], [4.54, 7.297, 10.266], [4.16, 10.057, 10.63], [8.439, 9.772, 7.195], [5.053, 3.158, 5.882]], "O": [[7.032, 8.484, 2.175], [6.41, 2.788, 1.733], [5.375, 10.26, 3.337], [3.903, 4.594, 6.066], [2.956, 8.855, 9.811], [0.89, 3.713, 4.548], [3.297, 3.197, 8.46], [9.63, 6.817, 4.16], [8.712, 5.622, 10.265], [0.637, 6.899, 10.098], [10.355, 0.947, 4.8], [0.613, 1.319, 2.118], [4.467, 8.494, 1.061], [6.399, 7.439, 4.459], [2.608, 0.655, 3.759], [8.328, 1.322, 2.523], [1.09, 4.075, 10.721], [3.192, 3.468, 2.621], [4.182, 7.565, 6.687], [4.371, 6.344, 3.13], [3.919, 1.735, 5.935], [6.281, 6.469, 10.351], [9.423, 1.764, 10.468], [1.231, 8.062, 7.409], [6.831, 5.602, 7.337], [9.517, 9.528, 2.896], [9.669, 7.099, 1.549], [1.018, 6.08, 2.515], [1.522, 5.118, 8.122], [3.099, 6.16, 0.508], [4.316, 0.79, 8.846], [3.486, 8.765, 4.29], [6.9, 0.188, 0.46], [1.496, 0.631, 9.088], [9.005, 3.109, 7.143], [1.233, 2.553, 6.787], [6.303, 3.857, 4.738], [0.793, 8.647, 4.844], [6.977, 2.821, 9.908], [2.433, 10.368, 6.549], [6.063, 2.809, 7.401], [10.128, 10.388, 7.623], [5.462, 9.19, 9.536], [7.091, 5.49, 2.095], [7.475, 0.167, 8.374], [9.905, 4.116, 1.847], [7.258, 8.349, 7.652], [1.441, 6.119, 5.471], [4.066, 6.037, 8.951], [8.278, 8.287, 10.114], [1.466, 8.97, 1.802], [5.554, 10.122, 6.061], [8.911, 3.94, 4.516], [8.83, 9.145, 5.557], [9.596, 6.624, 7.563], [3.668, 0.691, 0.923], [4.462, 3.73, 10.718]], "Sn": [[2.637, 1.401, 7.62], [7.865, 6.692, 8.683], [2.466, 7.823, 5.762], [4.017, 10.673, 4.898], [5.029, 8.232, 2.995], [2.778, 4.738, 9.788], [5.125, 2.624, 9.154], [7.756, 7.038, 0.971], [0.144, 8.058, 2.945], [10.37, 4.991, 3.634], [1.932, 4.362, 6.271], [10.509, 5.547, 0.527]], "Zn": [[2.948, 5.343, 2.343], [7.591, 3.159, 3.271], [2.187, 10.74, 1.999], [4.395, 2.381, 1.626], [5.957, 8.186, 6.156], [8.077, 8.367, 3.957], [0.428, 10.356, 5.847], [5.991, 5.55, 3.783], [10.342, 0.857, 9.082], [10.152, 2.549, 5.753], [1.867, 2.383, 3.463], [2.014, 7.829, 0.416], [7.92, 2.164, 8.287], [6.999, 10.54, 2.374], [4.883, 5.855, 7.252], [7.786, 4.295, 6.227], [6.231, 4.51, 0.63], [1.748, 9.541, 8.492], [5.457, 10.3, 7.885], [0.098, 2.577, 0.793], [10.041, 7.618, 5.93]]}}, "structure_relaxed_by_dft": {"cubic_cell_side_angstrom": 10.742, "positions_angstrom": {"Ga": [[0.516, 6.616, 8.294], [7.218, 9.735, 9.883], [7.726, 1.85, 0.639], [9.933, 0.564, 3.071], [4.531, 7.311, 10.238], [4.168, 10.061, 10.621], [8.428, 9.763, 7.184], [5.058, 3.148, 5.876]], "O": [[7.013, 8.482, 2.162], [6.389, 2.798, 1.733], [5.376, 10.255, 3.346], [3.905, 4.59, 6.037], [2.967, 8.839, 9.792], [0.892, 3.716, 4.544], [3.301, 3.193, 8.443], [9.618, 6.817, 4.158], [8.712, 5.604, 10.247], [0.642, 6.894, 10.09], [10.365, 0.953, 4.793], [0.62, 1.319, 2.112], [4.437, 8.496, 1.071], [6.388, 7.424, 4.457], [2.606, 0.652, 3.761], [8.318, 1.337, 2.523], [1.087, 4.069, 10.701], [3.183, 3.466, 2.629], [4.177, 7.558, 6.679], [4.374, 6.332, 3.121], [3.915, 1.725, 5.94], [6.274, 6.461, 10.342], [9.417, 1.752, 10.468], [1.224, 8.052, 7.399], [6.827, 5.584, 7.332], [9.497, 9.522, 2.876], [9.661, 7.091, 1.545], [1.021, 6.078, 2.508], [1.525, 5.104, 8.107], [3.1, 6.155, 0.5], [4.316, 0.778, 8.866], [3.485, 8.754, 4.284], [6.871, 0.198, 0.458], [1.489, 0.631, 9.087], [9.01, 3.116, 7.149], [1.236, 2.548, 6.784], [6.308, 3.841, 4.728], [0.794, 8.645, 4.832], [6.971, 2.829, 9.898], [2.44, 10.352, 6.551], [6.059, 2.802, 7.402], [10.123, 10.371, 7.62], [5.471, 9.163, 9.533], [7.091, 5.489, 2.1], [7.466, 0.17, 8.366], [9.892, 4.112, 1.847], [7.252, 8.332, 7.644], [1.435, 6.111, 5.466], [4.069, 6.023, 8.93], [8.285, 8.273, 10.103], [1.453, 8.972, 1.799], [5.555, 10.12, 6.06], [8.906, 3.951, 4.518], [8.819, 9.146, 5.539], [9.577, 6.605, 7.552], [3.662, 0.703, 0.929], [4.445, 3.728, 10.71]], "Sn": [[2.633, 1.397, 7.624], [7.855, 6.676, 8.676], [2.46, 7.818, 5.755], [4.015, 10.662, 4.894], [5.024, 8.223, 2.991], [2.778, 4.735, 9.777], [5.121, 2.62, 9.154], [7.749, 7.033, 0.97], [0.138, 8.054, 2.942], [10.366, 4.993, 3.631], [1.941, 4.356, 6.26], [10.5, 5.539, 0.522]], "Zn": [[2.947, 5.338, 2.339], [7.591, 3.162, 3.263], [2.18, 10.734, 1.994], [4.388, 2.378, 1.638], [5.957, 8.178, 6.152], [8.063, 8.351, 3.95], [0.439, 10.35, 5.847], [5.989, 5.536, 3.792], [10.319, 0.858, 9.071], [10.148, 2.545, 5.762], [1.852, 2.374, 3.468], [2.021, 7.828, 0.425], [7.906, 2.169, 8.275], [6.991, 10.541, 2.376], [4.884, 5.841, 7.233], [7.797, 4.304, 6.211], [6.182, 4.528, 0.65], [1.743, 9.528, 8.487], [5.441, 10.275, 7.886], [0.106, 2.578, 0.786], [10.032, 7.618, 5.93]]}}, "run_times": ["r²SCAN response to a field in our DFT code, 4 runs (96 to 103 atoms): 27 to 32 s each on one H100."]}